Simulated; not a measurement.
{"formula": "Ti3VRh2", "space_group": "P4/mmm", "property": "relaxed structure and formation energy", "method": {"name": "r²SCAN", "program": "dft", "known_error": "On magnetic metals in our tests, it missed measured formation enthalpies by 0.08 eV per atom and volumes by 2% on average. Its competing phases and elements may have used any of our builds. Put on one zero, their energies agreed within 0.13 meV per atom in nine of ten, but about one magnetic run in fifty ended in another state."}, "notes": ["A learned potential took the relaxation's first steps, and DFT finished it. No distortion of lower symmetry was looked for, except any that an order of spins or orbitals brings, so the crystal may be unstable against one.", "The hull is built from a list of measured and predicted phases of these elements, in the same method. Most of those were relaxed by a learned potential and then loosely by DFT, which in a few left the potential's cell as it was.", "In our tests the cohesive energies of 22 transition metals missed by 0.4 eV per atom on average, and a compound carries its elements' errors in proportion.", "The states at the Fermi level are averaged over about 0.1 eV.", "A label such as Ti1 counts that element's sites, in the structure's order.", "The formation energy is relative to ω-Ti (lower in r²SCAN than its usual form), bcc V and fcc Rh.", "r²SCAN can give a metal moments that are too large, or that the real one lacks, and can choose the wrong order."], "caution": "Some of these results are doubtful; see the notes after them.", "structure": {"cell": {"a": 3.097, "c": 9.302}, "sites": [["Ti", "1a", 0, 0, 0], ["Ti", "2g", 0, 0, 0.3346], ["V", "1d", 0.5, 0.5, 0.5], ["Rh", "2h", 0.5, 0.5, 0.1607]], "relaxed_in": "r²SCAN", "before_relaxation": {"source": "a calculated one from the Alexandria database", "space_group": "P4/mmm", "cell": {"a": 3.096, "c": 9.359}, "sites": [["Ti", "1a", 0, 0, 0], ["Ti", "2g", 0, 0, 0.3366], ["V", "1d", 0.5, 0.5, 0.5], ["Rh", "2h", 0.5, 0.5, 0.1614]]}}, "values": {"formation_energy_eV_per_atom": -0.605, "energy_above_hull_meV_per_atom": 21, "cohesive_energy_eV_per_atom": 5.54, "band_gap_eV": 0.0, "states_at_fermi_level_per_eV_per_atom": 0.62, "unenhanced_sommerfeld_coefficient_mJ_per_K2_per_mol_of_atoms": 1.45, "density_g_per_cm3": 7.45, "volume_Å3_per_atom": 14.87, "magnetic_order": "antiferromagnetic", "kind_of_order_is_decided_in_this_method": true, "net_moment_μB_per_formula_unit": 0.0, "dimensions_of_bonding": 3, "is_polar": false, "nearest_neighbours_Å": {"Ti–Rh": 2.65, "Ti–V": 2.68}, "neighbours": {"Ti1": "8 Rh at 2.65 Å and 6 Ti (4 at 3.10 and 2 at 3.11 Å)", "Ti2": "4 V at 2.68 Å, 4 Rh at 2.72 Å and 6 Ti (1 at 3.08, 4 at 3.10 and 1 at 3.11 Å)", "V": "8 Ti at 2.68 Å, 4 V at 3.10 Å and 2 Rh at 3.16 Å", "Rh": "8 Ti (4 at 2.65 and 4 at 2.72 Å), 5 Rh (1 at 2.99 and 4 at 3.10 Å) and 1 V at 3.16 Å"}, "lowest_mixture_of_other_formulas": [{"formula": "Ti4VRh3", "space_group": "I4/mmm", "share_of_atoms": 0.556, "formation_energy_eV_per_atom": -0.683, "structure_is_by_analogy": true}, {"formula": "Ti2Rh", "space_group": "I4/mmm", "share_of_atoms": 0.333, "formation_energy_eV_per_atom": -0.667, "structure_is_from": "the Materials Project"}, {"formula": "V7Rh", "space_group": "I4/mmm", "share_of_atoms": 0.111, "formation_energy_eV_per_atom": -0.214, "structure_is_from": "Alexandria"}], "energy_above_that_mixture_meV_per_atom": 21}, "notes_on_the_results": {"notes": ["Another structure of this formula, one built by analogy with a form of Ti₃VGa₂, in space group Cmmm, lies 18 meV per atom below the crystal. That structure has a formation energy of −0.622 eV per atom and 14.7 Å³ per atom, and is listed with 6 atoms in its primitive cell. On its own mesh of k-points, that structure's gap is zero in r²SCAN.", "In its magnetic order, a distortion strains the crystal by up to 0.2% and shifts atoms by up to 0.03 Å, which is averaged out in the structure that is given."]}, "run_times": {"relaxation_and_ground_state": ["The learned potential PET-OMat, first guess at the structure, which DFT may not use (6 atoms): 9 s on 4 vCPUs (Intel Xeon).", "r²SCAN single point, 13 runs: from 5 s (6 atoms, 486 k-points, light settings) to 24 s (12 atoms, 324 k-points, spin-polarised, light settings) on 4 vCPUs, summing to 2.8 min.", "r²SCAN single point, 10 runs (spin-polarised): from 10 s (12 atoms, 300 k-points, light settings) to 65 s (24 atoms, 288 k-points) on 16 vCPUs (AMD EPYC), summing to 5.0 min.", "r²SCAN relaxation, 5 runs (spin-polarised): from 8 s (6 atoms, 432 k-points, 5 steps) to 68 s (24 atoms, 120 k-points, 6 steps) on 16 vCPUs (AMD EPYC), summing to 2.9 min.", "r²SCAN single point with band energies (24 atoms, 288 k-points, bands at 113 k-points, spin-polarised): 97 s on 16 vCPUs (Intel Xeon).", "Together these used 2.7 vCPU-hours."]}}